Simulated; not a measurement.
{"formula": "Ta3W2Fe", "space_group": "P4/mmm", "property": "magnetocrystalline anisotropy and orbital moments", "method": {"name": "r²SCAN with spin–orbit coupling, in the projected form, by second variation, summed by tetrahedra", "program": "dft", "known_error": "On 20 ferromagnetic metals in our tests, given their measured structures and orders, it had the measured easy direction for 16 and the anisotropy constant within a factor of two for 10, but another order can reverse its sign. r²SCAN has no unique form for spins that can tilt. On 60 random magnets with small cells, in the DFT code but with smearing, older PAW data and coarser k-meshes, the spin–orbit part in its multicollinear form, which we trust less, differed from the projected form's by a median of 21%, and had the other sign for 6. In the projected form, second variation came within 10% of self-consistent runs for 56 of the 58 of those that had both."}, "notes": ["With so heavy an element, second variation can be a third off a self-consistent result.", "The anisotropy is for 0 K, and includes the dipolar energy. We haven't tested the orbital moments against measurements.", "An element's sites are numbered as they come in the structure.", "The remaining notes are on the crystal's structure and ground state.", "r²SCAN puts the magnetic metals Cr, Fe and Co too low in energy beside many of their compounds, so one that has been made can seem unstable, most of all where that element is among its competing phases.", "r²SCAN can give a metal moments that are too large, or that the real one lacks, and can choose the wrong order."], "structure": {"cell": {"a": 3.191, "c": 9.474}, "sites": [["Ta", "1a", 0, 0, 0], ["Ta", "2g", 0, 0, 0.3417], ["W", "2h", 0.5, 0.5, 0.1722], ["Fe", "1d", 0.5, 0.5, 0.5]], "relaxed_in": "r²SCAN", "starting_structure": "a calculated one from the Alexandria database"}, "values": {"anisotropy_constant_MJ_per_m3": 2.7, "anisotropy_energy_meV_per_magnetic_atom": 1.6, "easy_axis": "c", "direction_is_clear_of_the_k_point_error": true, "orbital_moments_μB": {"spins along c": {"Ta2": -0.009, "W": 0.009, "Fe": 0.086}, "spins along a": {"Ta2": -0.032, "W": 0.005, "Fe": 0.087}}}, "ground_state": {"method": "r²SCAN", "program": "dft", "energy_above_hull_meV_per_atom": 39, "magnetic_order": "antiferromagnetic"}, "notes_on_the_results": {"notes": ["In the calculated order, spins are parallel out to 9.03 Å, and opposed in all of the Fe–Fe pairs at 9.47 Å and in none at 9.57 Å. The real crystal's pattern can be another.", "Spin–orbit coupling is added to the collinear state by second variation. In r²SCAN the spin moments within atomic spheres are Ta2 ±0.24, Fe ±1.81 μB.", "The easy axis is c. Spins at right angles to it, along a, cost 1.62 meV per magnetic atom more, so K = 2.70 MJ/m³, to within about 0.03 from the k-points and how they are summed.", "In meV per magnetic atom, the energy along a less that along c is made of +1.66 from spin–orbit coupling in second variation with smearing, −0.02 from removing the smearing and −0.01 from the dipolar fields between the atoms (without a sample's shape). Half the change in each element's spin–orbit energy is Ta +2.01, W −0.48, Fe −0.05. That splits what two elements cause together equally between them, and would add up to the first part if second order were exact.", "Orbital moments are means over a site's atoms, projected on orthogonalised (Löwdin) atomic orbitals, in second variation, and positive where parallel to the atom's spin.", "The dipolar part is summed over the spin density of the run without spin–orbit coupling. It leaves out each atom's field on itself, taking an atom to be all the points that lie nearest to it.", "In its projected form, r²SCAN sees the spin density only along the direction that is being tested, so a tilt of the spins away from that direction has no exchange field.", "The finest k-mesh has 1,568 points. The directions' energies are summed on it by tetrahedra, which have no smearing but converge more slowly with the k-mesh. The density, the spin and orbital moments and the elements' shares have a Gaussian smearing of 0.1 eV. The PAW data and the cutoff, of 561 eV, are the defaults of the DFT code."]}, "run_times": {"this_property": ["r²SCAN single point (12 atoms, 196 k-points, spin-polarised): 73 s on 4 vCPUs (Intel Xeon).", "NumPy and SciPy, dipolar sum over the spin density: 10 s on 4 vCPUs (Intel Xeon).", "r²SCAN single point with force-theorem magnetic anisotropy, continued from the converged state, 2 runs (12 atoms, 196 k-points, spin-polarised): 4.3 min and 12 min (1,568-point k-mesh for the non-self-consistent bands) on 4 vCPUs (Intel Xeon).", "Together these used 71 vCPU-minutes."]}}